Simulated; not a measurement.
{"formula": "C3H10ClN3S", "space_group": "P-1", "property": "effective masses", "method": {"name": "r²SCAN+rVV10 without spin–orbit coupling or phonons, as the bare bands' conductivity masses, averaged over each edge's carriers at 300 K", "program": "The DFT code and BoltzTraP2 26.3.1"}, "notes": ["A carrier's mass is the harmonic mean over directions.", "The distance to the next band is the least at one k-point, among the states within 0.1 eV of the edge.", "Values are capped at 50 mₑ. A heavier mass is only rough, and the interpolation's noise can make it far too light.", "Coordinates of k are in the reciprocal axes of the conventional cell.", "The remaining notes are on the crystal's structure and ground state.", "In a crystal of molecules, the gap in r²SCAN+rVV10 was typically 35 to 45% narrower than by G₀W₀ in our tests."], "structure": {"cell": {"a": 6.231, "b": 6.228, "c": 8.998, "alpha": 90.98, "beta": 91.37, "gamma": 94.42}, "sites": [["C", "2i", 0.0413, 0.2679, 0.3845], ["C", "2i", 0.1489, 0.7705, 0.229], ["C", "2i", 0.3579, 0.8186, 0.3152], ["H", "2i", 0.0417, 0.8965, 0.2526], ["H", "2i", 0.0278, 0.7486, 0.0125], ["H", "2i", 0.0676, 0.6162, 0.2582], ["H", "2i", 0.2533, 0.9111, 0.0317], ["H", "2i", 0.2651, 0.6418, 0.031], ["H", "2i", 0.3227, 0.8456, 0.4318], ["H", "2i", 0.3756, 0.3367, 0.6107], ["H", "2i", 0.4474, 0.9623, 0.2751], ["H", "2i", 0.4164, 0.4941, 0.3332], ["H", "2i", 0.4316, 0.3751, 0.7945], ["N", "2i", 0.1783, 0.7669, 0.0654], ["N", "2i", 0.2107, 0.295, 0.4461], ["N", "2i", 0.4991, 0.3621, 0.6915], ["S", "2i", 0.189, 0.7673, 0.7049], ["Cl", "2i", 0.3142, 0.2697, 0.0243]], "relaxed_in": "r²SCAN+rVV10", "starting_structure": "a measured one from the Crystallography Open Database"}, "values": {"electron_mass_mₑ": 3.8, "electron_masses_by_direction_mₑ": {"at 5° from [11−1]": 2.9, "at 15° from [111]": 3.1, "at 15° from [1−10]": 8.2}, "electron_density_of_states_mass_mₑ": 3.7, "effective_density_of_conduction_states_at_300_K_per_cm3": 1.8e+20, "conduction_bottom_at": "zone-boundary point k = (0, 0.5, −0.5)", "distance_to_the_next_conduction_band_eV": 0.01, "hole_mass_mₑ": 12, "hole_masses_by_direction_mₑ": {"at 21° from a": 5.4, "at 22° from the normal to the ac plane": 21, "at 7° from c": "over 50"}, "hole_density_of_states_mass_mₑ": 14, "effective_density_of_valence_states_at_300_K_per_cm3": 1.3e+21, "valence_top_at": "zone-boundary point k = (0.5, −0.5, 0)", "distance_to_the_next_valence_band_eV": 0.06}, "ground_state": {"method": "r²SCAN+rVV10", "program": "dft", "energy_above_hull_meV_per_atom": 106, "magnetic_order": "none"}, "notes_on_the_results": {"notes": ["Holes, whose edge lies at the zone-boundary point k = (0.5, −0.5, 0): 5.36 mₑ at 21° from a, 20.8 at 22° from the normal to the ac plane and 96 at 7° from c, with a harmonic mean of 12.2. Their density-of-states mass, with all bands and valleys, is 14.2 mₑ. At the edge's own wavevector, the next band lies 0.14 eV lower. Among the states within 0.1 eV of the edge, that vertical distance falls to about 0.06 eV."], "on_the_method": {"known_error": "We have no test on crystals of molecules or on bands as narrow as its electrons' and holes', whose masses depend strongly on the functional, and whose real carriers often hop as small polarons."}}, "run_times": {"this_property": ["r²SCAN+rVV10 single point with band energies, 5 runs (36 atoms, 32 k-points): from 10 s (bands at 76 k-points) to 20 s (bands at 320 k-points) on 16 vCPUs (AMD EPYC), summing to 75 s.", "BoltzTraP2, band interpolation and Boltzmann transport (36 atoms, 8 bands, 524 irreducible k-points): 6 s on 4 vCPUs (AMD EPYC).", "Together these used 20 vCPU-minutes."]}}